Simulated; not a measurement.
{"material": "Pt₂Ga₃ on GaN(000-1)", "family": "contacts to nitride semiconductors", "design": {"semiconductor": "GaN", "face": "(000-1)", "contact": "Pt2Ga3"}, "name": "Pt₂Ga₃ on GaN(000-1)", "semiconductor": "GaN", "semiconductor_face": "(000-1)", "contact": "Pt2Ga3", "contact_structure": "relaxed from COD 7221119", "contact_space_group": "P-3m1", "spin": "none, so any magnetic order is left out", "terminating_element": null, "segregated_element": null, "method": "Periodic cells of alternating semiconductor and contact, each with two interfaces and its own orientation of the contact, which takes the strain. The learned potential PET-MAD chose each cell's endings and arrangement. Our DFT code then relaxed all but the semiconductor's middle in r²SCAN (PAW, 480 eV). A barrier joins r²SCAN's Fermi level to the bulk's HSE06 band edges through the electrostatic potential in that middle, with spin–orbit coupling in the valence edge. It is the named face's, and the interface energy is the mean of that face's and the opposite one's. The interface energy is against the bulk semiconductor and the strained contact, whose strain energy is the learned potential's, at the chemical potentials given, which are in the middle of any range that is left free, and against the pure element for any added atoms. That with no reservoir has each cell at the potentials that favour it least, of those that the two crystals allow. A relaxation has settled once its forces are under 0.12 eV/Å and the next step promises under 0.03 eV, or once they are under 0.35 eV/Å and two steps have gained under 0.03 eV.", "check_against_measurements": {"summary": "This method failed its comparison with measurements on such contacts. Against published electron barriers of 13 contacts on GaN and AlN, it was 1.16 eV off (root mean square), though studies of n-type and p-type layers differ by more than that among themselves. Within one study, the difference between two contacts was 1.00 eV off, which is worse than the 0.42 eV of predicting none. AlGaN₂, BN, most compounds and interface energies are unchecked. That comparison came before the search was made to favour stoichiometric faces, and a rerun of most of its cases was still worse than predicting none. The calculated gaps of GaN and AlN are 3.15 and 5.61 eV, against a measured 3.43 (Liu et al., MRS Proceedings) and 6.02 (Physical Review B 82, 075208, 2010). So these values are this method's, and aren't known to be a real contact's.", "properties": {}}, "notes": ["with one cell, the barrier is that of the arrangement found, and another search could give a different one", "on this polar face the barrier is rough, as the potential's slope in the semiconductor's middle is followed in a straight line to the face", "every interface is clean and at 0 K; the search lets the outer 3 to 4 Å of each crystal mix, which for a reactive metal can take up most or all of the contact, as that may be only 11 Å thick", "the search is short and can miss the lowest arrangement, and the barriers have no image lowering or band bending", "the k-mesh is shifted to leave out the zone's centre, so states at a band's very edge aren't sampled; a negative barrier means that the Fermi level lies in the band, and its size is rough", "VASP supplied the band edges' small steps from the k-mesh to the true extrema, and the spin–orbit shift", "in choosing the cells, any more or less N than a stoichiometric face has was priced at whichever end of the semiconductor's range of chemical potentials favours it least", "the search could add or remove outer atoms, so the element that meets the contact needn't be the one that usually ends this face"], "electron_barrier_eV": 1.02, "hole_barrier_eV": 2.13, "hse06_band_gap_eV": 3.15, "interface_energy_J_per_m2": 1.46, "interface_energy_with_no_reservoir_J_per_m2": 1.6, "values_are": "means over the cells", "cells_without_a_result": 0, "barrier_standard_error_eV": 0.27, "barrier_standard_error_is": "from the 0.27 eV by which such a contact's cells usually scatter", "chemical_potentials_against_the_elements_eV": {"Ga": -0.54, "N": -0.77, "Pt": -0.8}, "cells": [{"contact_face": "(0001)", "contact_strains_percent": [-0.7, -0.7], "area_angstrom2": 61.6, "formula": "Ga97N63Pt24", "electron_barrier_eV": 1.02, "hole_barrier_eV": 2.13, "interface_energy_J_per_m2": 1.46, "rough_electron_barrier_at_the_opposite_face_eV": 1.57, "k_mesh": [4, 4, 1], "largest_force_eV_per_angstrom": 0.076, "relaxation_settled": true, "thickest_mixed_layer_angstrom": 0.0, "contact_atoms": 58, "contact_atoms_over_3.6_angstrom_from_the_semiconductors": 43, "structure_from_the_learned_potential": {"lattice_angstrom": [[6.377, 5.523, 0.0], [-7.971, 2.761, 0.0], [1.115, -0.265, 39.513]], "species": ["Ga", "Ga", "Ga", "Ga", "Pt", "Pt", "Pt", "Pt", "Ga", "Ga", "Ga", "Ga", "Pt", "Pt", "Pt", "Pt", "Ga", "Ga", "Ga", "Ga", "Ga", "Ga", "Ga", "N", "N", "N", "N", "N", "N", "N", "Ga", "Ga", "Ga", "Ga", "Ga", "Ga", "Ga", "N", "N", "N", "N", "N", "N", "N", "Ga", "Ga", "Ga", "Ga", "Ga", "Ga", "Ga", "N", "N", "N", "N", "N", "N", "N", "Ga", "Ga", "Ga", "Ga", "Ga", "Ga", "Ga", "N", "N", "N", "N", "N", "N", "N", "Ga", "Ga", "Ga", "Ga", "Ga", "Ga", "Ga", "N", "N", "N", "N", "N", "N", "N", "Ga", "Ga", "Ga", "Ga", "Ga", "Ga", "Ga", "N", "N", "N", "N", "N", "N", "N", "Ga", "Ga", "Ga", "Ga", "Ga", "Ga", "Ga", "N", "N", "N", "N", "N", "N", "N", "Ga", "Ga", "Ga", "Ga", "Ga", "Ga", "Ga", "N", "N", "N", "N", "N", "N", "N", "Ga", "Ga", "Ga", "Ga", "Ga", "Ga", "Ga", "N", "N", "N", "N", "N", "N", "N", "Ga", "Ga", "Ga", "Ga", "Ga", "Ga", "Pt", "Pt", "Pt", "Pt", "Ga", "Ga", "Ga", "Ga", "Pt", "Pt", "Pt", "Pt", "Ga", "Ga", "Ga", "Ga", "Ga", "Ga", "Ga", "Ga", "Pt", "Pt", "Pt", "Pt", "Ga", "Ga", "Ga", "Ga", "Pt", "Pt", "Pt", "Pt", "Ga", "Ga", "Ga", "Ga"], "cartesian_positions_angstrom": [[1.603, 2.763, -15.717], [4.746, 5.5, -15.589], [0.799, 6.948, -15.595], [-2.347, 4.122, -15.587], [-7.243, 3.205, -14.658], [0.022, 4.67, -14.646], [-3.934, 5.935, -14.636], [-3.19, 1.842, -14.608], [2.44, 5.046, -13.397], [-0.81, 2.341, -13.394], [-4.814, 3.647, -13.388], [-1.588, 6.441, -13.398], [1.594, 2.756, -13.232], [0.807, 6.845, -12.934], [4.831, 5.549, -12.932], [-2.438, 4.161, -12.931], [1.596, 2.758, -10.765], [0.052, 5.586, -10.743], [-3.155, 5.441, -10.741], [6.295, 5.53, -10.741], [-4.844, 2.652, -10.701], [3.314, 5.517, -10.703], [-1.653, 2.866, -10.7], [3.236, 3.654, -10.104], [-0.001, 3.731, -10.104], [-6.42, 3.649, -10.104], [-1.593, 6.439, -10.073], [1.683, 6.372, -9.998], [-1.578, 1.025, -9.996], [-3.289, 3.636, -9.995], [3.203, 3.67, -8.126], [0.001, 3.695, -8.126], [-6.391, 3.67, -8.125], [-1.594, 6.44, -8.108], [1.616, 6.421, -8.056], [-3.216, 3.669, -8.054], [-1.588, 0.945, -8.055], [1.594, 2.758, -7.5], [-3.186, 5.518, -7.466], [-0.001, 5.522, -7.467], [6.374, 5.517, -7.466], [3.209, 5.503, -7.452], [-1.591, 2.784, -7.452], [-4.807, 2.747, -7.452], [-4.79, 2.759, -5.498], [-3.188, 5.525, -5.508], [-1.59, 2.768, -5.498], [-0.002, 5.52, -5.508], [0.004, -0.002, -5.508], [1.595, 2.76, -5.528], [3.194, 5.515, -5.498], [-6.38, 3.686, -4.874], [3.186, 3.675, -4.874], [-3.192, 3.682, -4.874], [-1.594, 6.442, -4.873], [-1.591, 0.921, -4.874], [0.006, 3.681, -4.874], [1.594, 6.438, -4.874], [-6.377, 3.682, -2.917], [3.188, 3.682, -2.917], [-3.188, 3.682, -2.917], [-1.594, 6.443, -2.917], [-1.594, 0.92, -2.917], [0.0, 3.682, -2.917], [1.594, 6.443, -2.917], [-4.783, 2.761, -2.277], [-3.188, 5.522, -2.277], [-1.594, 2.761, -2.277], [0.0, 5.522, -2.277], [0.0, 0.0, -2.277], [1.594, 2.761, -2.277], [3.188, 5.522, -2.277], [-4.783, 2.761, -0.32], [-3.188, 5.522, -0.32], [-1.594, 2.761, -0.32], [0.0, 5.522, -0.32], [0.0, 0.0, -0.32], [1.594, 2.761, -0.32], [3.188, 5.522, -0.32], [-6.377, 3.682, 0.32], [3.188, 3.682, 0.32], [-3.188, 3.682, 0.32], [-1.594, 6.443, 0.32], [-1.594, 0.92, 0.32], [0.0, 3.682, 0.32], [1.594, 6.443, 0.32], [-6.377, 3.682, 2.277], [3.188, 3.682, 2.277], [-3.188, 3.682, 2.277], [-1.594, 6.443, 2.277], [-1.594, 0.92, 2.277], [0.0, 3.682, 2.277], [1.594, 6.443, 2.277], [-4.783, 2.761, 2.917], [-3.188, 5.522, 2.917], [-1.594, 2.761, 2.917], [0.0, 5.522, 2.917], [0.0, 0.0, 2.917], [1.594, 2.761, 2.917], [3.188, 5.522, 2.917], [-4.779, 2.761, 4.865], [-3.189, 5.525, 4.862], [-1.596, 2.764, 4.867], [0.003, 5.525, 4.863], [-0.002, 0.002, 4.869], [1.598, 2.766, 4.866], [3.187, 5.527, 4.863], [-6.372, 3.684, 5.497], [3.192, 3.689, 5.512], [-3.19, 3.688, 5.513], [-1.594, 6.437, 5.504], [-1.602, 0.923, 5.511], [-0.001, 3.685, 5.506], [1.594, 6.442, 5.52], [-1.593, 6.433, 7.448], [0.0, 3.693, 7.449], [-6.364, 3.682, 7.44], [3.196, 3.697, 7.458], [-3.195, 3.696, 7.459], [-1.614, 0.919, 7.459], [1.599, 6.443, 7.471], [-7.972, 2.759, 8.034], [-1.599, 2.771, 8.088], [1.597, 2.771, 8.069], [0.002, 5.526, 8.125], [-4.773, 2.76, 8.115], [-3.191, 5.534, 8.13], [3.177, 5.518, 8.153], [-1.606, 2.771, 10.016], [-7.945, 2.765, 9.952], [0.005, 5.544, 10.078], [1.616, 2.75, 9.996], [-3.186, 5.562, 10.086], [3.164, 5.503, 10.132], [-4.775, 2.764, 10.071], [-1.576, 0.907, 10.6], [-0.01, 3.681, 10.672], [-6.374, 3.68, 10.589], [-1.582, 6.48, 10.693], [-3.174, 3.709, 10.713], [1.588, 6.457, 10.774], [3.165, 3.654, 10.784], [-1.279, 1.003, 12.496], [0.252, 3.366, 12.543], [-3.188, 3.776, 12.641], [-1.395, 6.89, 12.613], [1.395, 6.672, 12.743], [2.968, 3.18, 12.745], [1.199, 1.023, 12.741], [-2.932, 1.781, 14.017], [-2.908, 5.718, 14.199], [1.332, 4.596, 14.296], [3.711, 4.96, 15.03], [-0.473, 6.136, 15.149], [0.546, 1.804, 15.033], [-3.757, 3.528, 15.528], [5.985, 5.14, 16.149], [1.876, 6.671, 16.208], [2.751, 2.67, 16.117], [-1.172, 3.68, 15.909], [-2.762, 5.638, 17.033], [1.079, 4.356, 17.054], [-6.047, 3.02, 17.064], [-1.982, 1.504, 16.973], [5.934, 5.259, 18.616], [1.897, 6.661, 18.64], [2.702, 2.53, 18.588], [-1.25, 3.814, 18.484], [-2.838, 5.69, 19.539], [1.075, 4.332, 19.597], [-6.062, 2.998, 19.621], [-2.055, 1.579, 19.537], [3.515, 4.794, 20.437], [-0.483, 6.184, 20.482], [0.3, 2.044, 20.541], [-3.642, 3.414, 20.482], [5.878, 5.253, 21.379], [1.936, 6.636, 21.356], [2.731, 2.51, 21.327], [-1.28, 3.874, 21.392], [-2.846, 5.714, 22.391], [1.121, 4.364, 22.384], [-6.065, 2.935, 22.377], [-2.077, 1.574, 22.414]]}, "structure_relaxed_in_r2scan": {"lattice_angstrom": [[6.377, 5.523, 0.0], [-7.971, 2.761, 0.0], [1.153, -0.241, 39.516]], "species": ["Ga", "Ga", "Ga", "Ga", "Pt", "Pt", "Pt", "Pt", "Ga", "Ga", "Ga", "Ga", "Pt", "Pt", "Pt", "Pt", "Ga", "Ga", "Ga", "Ga", "Ga", "Ga", "Ga", "N", "N", "N", "N", "N", "N", "N", "Ga", "Ga", "Ga", "Ga", "Ga", "Ga", "Ga", "N", "N", "N", "N", "N", "N", "N", "Ga", "Ga", "Ga", "Ga", "Ga", "Ga", "Ga", "N", "N", "N", "N", "N", "N", "N", "Ga", "Ga", "Ga", "Ga", "Ga", "Ga", "Ga", "N", "N", "N", "N", "N", "N", "N", "Ga", "Ga", "Ga", "Ga", "Ga", "Ga", "Ga", "N", "N", "N", "N", "N", "N", "N", "Ga", "Ga", "Ga", "Ga", "Ga", "Ga", "Ga", "N", "N", "N", "N", "N", "N", "N", "Ga", "Ga", "Ga", "Ga", "Ga", "Ga", "Ga", "N", "N", "N", "N", "N", "N", "N", "Ga", "Ga", "Ga", "Ga", "Ga", "Ga", "Ga", "N", "N", "N", "N", "N", "N", "N", "Ga", "Ga", "Ga", "Ga", "Ga", "Ga", "Ga", "N", "N", "N", "N", "N", "N", "N", "Ga", "Ga", "Ga", "Ga", "Ga", "Ga", "Pt", "Pt", "Pt", "Pt", "Ga", "Ga", "Ga", "Ga", "Pt", "Pt", "Pt", "Pt", "Ga", "Ga", "Ga", "Ga", "Ga", "Ga", "Ga", "Ga", "Pt", "Pt", "Pt", "Pt", "Ga", "Ga", "Ga", "Ga", "Pt", "Pt", "Pt", "Pt", "Ga", "Ga", "Ga", "Ga"], "cartesian_positions_angstrom": [[1.531, 2.758, -15.742], [4.69, 5.486, -15.603], [0.733, 6.94, -15.618], [-2.414, 4.085, -15.587], [-7.296, 3.225, -14.722], [-0.045, 4.673, -14.682], [-3.969, 5.916, -14.67], [-3.241, 1.814, -14.632], [2.419, 5.039, -13.368], [-0.861, 2.328, -13.418], [-4.832, 3.64, -13.407], [-1.611, 6.455, -13.439], [1.557, 2.745, -13.245], [0.769, 6.843, -12.962], [4.815, 5.532, -12.93], [-2.45, 4.182, -12.946], [1.61, 2.769, -10.775], [0.068, 5.615, -10.755], [-3.138, 5.44, -10.743], [6.275, 5.535, -10.756], [-4.847, 2.651, -10.708], [3.33, 5.52, -10.691], [-1.634, 2.875, -10.7], [3.25, 3.654, -10.101], [0.013, 3.75, -10.112], [-6.424, 3.655, -10.119], [-1.586, 6.446, -10.069], [1.699, 6.377, -9.987], [-1.571, 1.042, -9.976], [-3.285, 3.635, -10.0], [3.211, 3.673, -8.13], [0.008, 3.705, -8.137], [-6.389, 3.674, -8.14], [-1.587, 6.444, -8.111], [1.626, 6.425, -8.059], [-3.21, 3.67, -8.063], [-1.583, 0.954, -8.052], [1.599, 2.762, -7.5], [-3.179, 5.52, -7.462], [0.007, 5.528, -7.46], [6.382, 5.522, -7.46], [3.217, 5.505, -7.441], [-1.582, 2.795, -7.444], [-4.805, 2.754, -7.449], [-4.79, 2.762, -5.5], [-3.185, 5.524, -5.509], [-1.586, 2.773, -5.498], [0.002, 5.521, -5.509], [0.007, -0.001, -5.508], [1.597, 2.761, -5.531], [3.198, 5.515, -5.496], [-6.378, 3.688, -4.869], [3.189, 3.675, -4.869], [-3.19, 3.683, -4.868], [-1.591, 6.443, -4.868], [-1.588, 0.924, -4.869], [0.011, 3.684, -4.868], [1.598, 6.441, -4.869], [-6.377, 3.682, -2.917], [3.188, 3.682, -2.917], [-3.188, 3.682, -2.917], [-1.594, 6.443, -2.917], [-1.594, 0.92, -2.917], [0.0, 3.682, -2.917], [1.594, 6.443, -2.917], [-4.783, 2.761, -2.277], [-3.188, 5.522, -2.277], [-1.594, 2.761, -2.277], [0.0, 5.522, -2.277], [0.0, 0.0, -2.277], [1.594, 2.761, -2.277], [3.188, 5.522, -2.277], [-4.783, 2.761, -0.32], [-3.188, 5.522, -0.32], [-1.594, 2.761, -0.32], [0.0, 5.522, -0.32], [0.0, 0.0, -0.32], [1.594, 2.761, -0.32], [3.188, 5.522, -0.32], [-6.377, 3.682, 0.32], [3.188, 3.682, 0.32], [-3.188, 3.682, 0.32], [-1.594, 6.443, 0.32], [-1.594, 0.92, 0.32], [0.0, 3.682, 0.32], [1.594, 6.443, 0.32], [-6.377, 3.682, 2.277], [3.188, 3.682, 2.277], [-3.188, 3.682, 2.277], [-1.594, 6.443, 2.277], [-1.594, 0.92, 2.277], [0.0, 3.682, 2.277], [1.594, 6.443, 2.277], [-4.783, 2.761, 2.917], [-3.188, 5.522, 2.917], [-1.594, 2.761, 2.917], [0.0, 5.522, 2.917], [0.0, 0.0, 2.917], [1.594, 2.761, 2.917], [3.188, 5.522, 2.917], [-4.779, 2.757, 4.868], [-3.188, 5.522, 4.864], [-1.596, 2.761, 4.868], [0.002, 5.52, 4.866], [-0.003, -0.002, 4.872], [1.598, 2.762, 4.867], [3.187, 5.522, 4.865], [-6.373, 3.681, 5.498], [3.193, 3.684, 5.514], [-3.188, 3.684, 5.513], [-1.593, 6.435, 5.507], [-1.602, 0.921, 5.515], [-0.0, 3.68, 5.51], [1.595, 6.438, 5.52], [-1.592, 6.426, 7.454], [-0.001, 3.682, 7.457], [-6.365, 3.677, 7.443], [3.197, 3.692, 7.464], [-3.19, 3.69, 7.463], [-1.614, 0.915, 7.468], [1.601, 6.431, 7.476], [-7.971, 2.754, 8.036], [-1.598, 2.764, 8.104], [1.599, 2.764, 8.076], [0.002, 5.516, 8.125], [-4.771, 2.754, 8.096], [-3.19, 5.528, 8.13], [3.181, 5.512, 8.16], [-1.61, 2.754, 10.046], [-7.943, 2.756, 9.96], [0.009, 5.519, 10.084], [1.618, 2.733, 10.012], [-3.187, 5.552, 10.094], [3.172, 5.498, 10.15], [-4.781, 2.76, 10.05], [-1.567, 0.896, 10.627], [-0.005, 3.658, 10.693], [-6.375, 3.667, 10.579], [-1.577, 6.462, 10.69], [-3.185, 3.702, 10.71], [1.587, 6.457, 10.753], [3.169, 3.649, 10.793], [-1.229, 0.966, 12.53], [0.308, 3.35, 12.568], [-3.296, 3.781, 12.639], [-1.37, 6.865, 12.601], [1.387, 6.734, 12.707], [2.974, 3.191, 12.761], [1.285, 1.002, 12.765], [-2.932, 1.791, 13.99], [-2.881, 5.724, 14.188], [1.354, 4.698, 14.228], [3.725, 4.973, 14.982], [-0.484, 6.118, 15.152], [0.554, 1.812, 15.035], [-3.792, 3.51, 15.51], [5.987, 5.161, 16.135], [1.864, 6.67, 16.226], [2.766, 2.707, 16.059], [-1.169, 3.626, 15.822], [-2.757, 5.632, 16.93], [1.074, 4.343, 16.976], [-6.062, 2.992, 17.067], [-1.997, 1.485, 16.921], [5.943, 5.258, 18.624], [1.87, 6.688, 18.652], [2.668, 2.51, 18.554], [-1.266, 3.802, 18.42], [-2.829, 5.672, 19.406], [1.058, 4.346, 19.489], [-6.057, 3.02, 19.623], [-2.035, 1.583, 19.465], [3.501, 4.803, 20.466], [-0.515, 6.168, 20.473], [0.281, 2.069, 20.542], [-3.647, 3.434, 20.481], [5.844, 5.252, 21.354], [1.915, 6.639, 21.324], [2.703, 2.55, 21.291], [-1.321, 3.874, 21.412], [-2.879, 5.733, 22.372], [1.112, 4.389, 22.359], [-6.079, 2.946, 22.338], [-2.096, 1.566, 22.395]]}}], "notes_on_the_results": {"notes": ["the search could add or remove atoms at the chemical potentials given, as if from a reservoir, and the interface energy includes what that gained; had the two crystals been their only source, with pure elements left over, the same cells would give 1.60 J/m², or less if those elements reacted in turn"]}, "run_times": ["structure search with the learned potential PET-MAD (184 atoms): 550 s on 16 vCPUs (Intel Xeon).", "r²SCAN relaxation in our DFT code (184 atoms): 207 s on 16 vCPUs (AMD EPYC).", "r²SCAN single point in our DFT code (184 atoms): 1,404 s on 16 vCPUs (AMD EPYC)."]}